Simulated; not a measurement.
{"molecule": "GeCl(OH)3", "what": "The cross section and rate for the ionisation of chlorotrihydroxygermane by electrons, with its polarisability, in the gas", "formula": "H3ClGeO3", "ligands": {"OH": "hydroxo"}, "about": "Each species is calculated as one molecule in vacuum, in its lowest form found. Molecules are chosen to fill series, and some have never been made.", "series": ["The ions of MCl(OH)3, in the gas", "The ions of Ge(OH)3X, in the gas", "The ions of GeClX3, in the gas", "The ions of GeCl₄₋ₙ(OH)ₙ, in the gas", "The ions of GeCl(OH)ₙ, in the gas"], "method": {"structure": "The lowest form found of the neutral, a singlet, from starts that the learned potential OrbMol-v2 proposed. It was relaxed in ωB97X-D3(BJ), in PySCF.", "cross_section": "The binary-encounter-Bethe (BEB) model of Kim and Rudd (Phys. Rev. A 50, 3954), a formula with no fitted constant, on the binding and kinetic energies of Hartree–Fock orbitals from PySCF 2.15.1. Those are in def2-TZVP. The level with the largest share (87%) of the orbital that ωB97X-D3(BJ)'s ion lacks is moved to ωB97M-V's vertical ionisation energy, as is any that lies above that, and the others keep Hartree–Fock's energies, which are often too deep. The rates depend strongly on those levels, so they're rougher than the peak. It's the total over all the ions that a collision gives, but leaves out excitation followed by autoionisation. Orbitals of like energies are listed together. Atoms beyond Ne have that basis uncontracted, and SBKJC core potentials, after Huo and Kim (Chem. Phys. Lett. 319, 576). Ionisation from those cores is left out.", "on_G₀W₀'s_levels": "The same sum, on ωB97X-D3(BJ)'s orbitals in that basis, with their binding energies from PySCF's G₀W₀ (density-fitted, by analytic continuation), and with no level moved. Each estimates a band of the photoelectron spectrum, without spin–orbit coupling, though beyond about 20 eV a real band often breaks up into satellites. Levels that DFT puts deeper than 40 eV only keep DFT's energies, and are marked so. A level's make-up is Löwdin's, in the free atoms' orbitals.", "dipole_and_polarisability": "ωB97M-V without its VV10 term, in PySCF, with all electrons in x2c-TZVPPall and diffuse functions. The polarisability is the electronic part alone, from the dipole in small static fields."}, "checks_against_measurements": ["On 13 measured peak cross sections of main-group molecules (etchants, CO2 and halides of Si, Ga, Ge and Sn), BEB on Hartree–Fock's levels is off by a mean of 1.54 Å² (20.6%), and it misses the limits that were set beforehand (20% in values, 50% in their differences, and 85% of those with the right sign). Its mean signed error is -9.8%, and its largest is 3.71 Å². Its differences between related molecules are 38% off, and 10 of the 11 that are clearly not zero have the right sign. On those 13, BEB on G₀W₀'s levels is off by 22.7%, and misses the limits too. On 7 more (alcohols, oxides of nitrogen and C2H2), which are too few to judge, the two are off by 12.5% and 20.6%, or 16.1% and 19.5% with a rough value for SiMe4.", "The rates, and the cross sections away from the peak, aren't checked.", "On 240 measured photoelectron bands up to 20 eV, of 50 small closed-shell molecules with no metal (matched in order), G₀W₀ is off by a mean of 0.24 eV (1.6%) and at most 1.0 eV, which passes the limit of 3% that was set beforehand. On 58 measured first bands of closed shells, many with heavy atoms, G₀W₀ is off by a mean of 0.15 eV (1.3%) and at most 0.5 eV, which passes the limit of 3% that was set beforehand. Radicals' aren't checked.", "On 16 measured polarisabilities (of hydrides, halides, three metallocenes and OsO4), ωB97M-V is off by a mean of 0.31 Å³ (3.6%), which passes the limit of 6% that was set beforehand, as do its trends. It had no case like this one, so this counts as unchecked."], "vertical_ionisation_energy_eV": {"ωB97M-V": 11.93, "PBE0-D3(BJ)": 11.49, "r²SCAN-D4": 11.06, "B2GP-PLYP-D3(BJ)": 11.96, "CCSD(T)": 12.02}, "Hartree–Fock_orbitals_[binding_eV,kinetic_eV,electrons]": [[13.0, 28.3, 4, "moved to the ionisation energy"], [13.7, 45.2, 2], [14.5, 58.6, 4], [15.0, 55.6, 2], [15.5, 53.7, 4], [17.4, 41.0, 2], [19.0, 50.3, 4], [21.4, 39.1, 2], [30.0, 14.9, 2], [36.4, 72.8, 4], [37.3, 66.9, 2], [560.1, 794.4, 6]], "BEB_cross_section_Å²": {"12 eV": 0.0132, "15 eV": 0.681, "20 eV": 2.72, "30 eV": 6.15, "50 eV": 9.36, "70 eV": 10.4, "100 eV": 10.4, "200 eV": 8.7, "500 eV": 5.3, "1000 eV": 3.26}, "its_peak": {"eV": 86, "Å²": 10.5}, "BEB_rate_coefficient_for_Maxwellian_electrons_m³_per_s": {"kT = 2 eV": {"value": 9.9e-17, "with_the_methods'_highest_and_lowest_ionisation_energies": [9.5e-17, 1.5e-16]}, "kT = 3 eV": {"value": 1.1e-15, "with_the_methods'_highest_and_lowest_ionisation_energies": [1.1e-15, 1.5e-15]}, "kT = 5 eV": {"value": 9.5e-15, "with_the_methods'_highest_and_lowest_ionisation_energies": [9.3e-15, 1.1e-14]}, "kT = 10 eV": {"value": 5.9e-14, "with_the_methods'_highest_and_lowest_ionisation_energies": [5.9e-14, 6.5e-14]}}, "on_G₀W₀'s_levels": {"G₀W₀_levels_[binding_eV,kinetic_eV,electrons,make-up]": [[12.2, 37.5, 4, "68% Cl 3p, 32% O 2p"], [12.5, 52.9, 2, "73% O 2p, 25% Cl 3p"], [12.9, 53.5, 4, "82% O 2p"], [13.5, 54.6, 2, "72% O 2p"], [14.1, 52.1, 4, "74% O 2p"], [16.0, 37.1, 2, "37% O 2p, 32% Cl 3p"], [17.7, 51.5, 4, "72% O 2p"], [20.0, 38.7, 2, "59% O 2p, 21% Ge 4s"], [25.4, 15.4, 2, "83% Cl 3s"], [31.5, 73.5, 4, "74% O 2s"], [32.2, 65.8, 2, "68% O 2s"], [523.5, 793.8, 6, "100% O 1s", "DFT's"]], "BEB_cross_section_Å²": {"15 eV": 0.953, "20 eV": 3.34, "30 eV": 7.1, "50 eV": 10.6, "70 eV": 11.6, "100 eV": 11.7, "200 eV": 9.64, "500 eV": 5.84, "1000 eV": 3.58}, "its_peak": {"eV": 84, "Å²": 11.8}, "BEB_rate_coefficient_for_Maxwellian_electrons_m³_per_s": {"kT = 2 eV": 1.2e-16, "kT = 3 eV": 1.4e-15, "kT = 5 eV": 1.1e-14, "kT = 10 eV": 6.9e-14}, "agreement": "Its first level, at 12.16 eV, is 2% above ωB97M-V's vertical ionisation energy without its spin–orbit shift. Its peak is 12% above that on Hartree–Fock's levels, and its rate at kT = 3 eV is 23% above theirs."}, "in_ωB97M-V": {"dipole_moment_D": 1.01, "mean_polarisability_Å³": 8.19}, "atoms_in_ωB97X-D3(BJ)_Å": "Ge 0.000 0.000 0.000; Cl 2.034 0.329 -0.579; O -0.049 -0.989 1.440; H 0.477 -0.636 2.164; O -0.775 1.532 0.328; H -0.744 2.143 -0.414; O -0.854 -0.811 -1.291; H -0.420 -1.615 -1.592", "run_times": ["ωB97X-D3(BJ) relaxations of a neutral species, with its vibrations, and its single points in four functionals and with spin–orbit coupling, and its ions at that structure, its Hartree–Fock orbitals and its dipole in small fields, in PySCF (8 atoms): 674 s on 4 vCPUs (AMD EPYC).", "ωB97X-D3(BJ) single points of a neutral and its cation, with the neutral's Hartree–Fock orbitals and G0W0 levels, in PySCF (8 atoms): 74 s on 4 vCPUs (Intel Xeon)."]}